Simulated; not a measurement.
{"series": "N as an interstitial at the interfaces of CoSi (B20)", "what_changes": "the other material or the faces that meet", "about": "These values are gathered from the members' own records, and the series may have further members that aren't given here. A pair of members is compared in the methods that have both. The methods disagree on it if two put it in opposite orders, each by more than any stated margin, and it's otherwise too close to tell if one is within that margin. Signs are counted likewise. A percentage is null where the mean size is within the margin. Agreement between methods doesn't show that they're right.", "quantities": [{"quantity": "segregation energy, in eV: the guest's lowest form at the interface less its lowest in the bulk, so negative where it's bound", "methods_and_checks": [{"for": ["coincidence interface of B20 CoSi(001) with two sheets of graphene"], "about": "r²SCAN+rVV10 relaxations, from a learned potential's search, with the other methods as single points on those structures, scaled to their own lattices. They're at 0 K, with one guest in a small periodic cell. A guest is kept to its named sort of site, in the bulk too, though it may prefer another. In our tests on 6 cases at interfaces, twice the area moved the lowest segregation energy by 0.04 eV on average (8% of the mean size, and at most 0.11 eV), and the change in the work of separation by 0.07 eV on average (8% of the mean size, and at most 0.18 eV). Harder searches on other potentials found a form over 0.05 eV lower, in the bulk or at the interface, in none of 20 random cases, and on the faces in 4 of 20. None of those tests had a compound wire or SiO2. An added guest in a conducting compound has many forms. Too few measurements could be compared to pass or fail our segregation energies at interfaces. Against the only one, a loosely measured enthalpy at Al's interface with Al₂O₃, r²SCAN bound the guest too weakly, by 57% of the measured size."}, {"for": ["coincidence interface of B20 CoSi(001) with TiN(001)", "coincidence interface of B20 CoSi(001) with N-terminated TiN(111)", "coincidence interface of B20 CoSi(001) with Ru(0001)", "coincidence interface of B20 CoSi(001) with bcc Ta(110)", "coincidence interface of B20 CoSi(001) with Ti(0001)", "coincidence interface of B20 CoSi(001) with Ti-terminated TiN(111)", "coincidence interface of B20 CoSi(001) with Ta-terminated WC-type TaN(0001)", "coincidence interface of B20 CoSi(001) with O-terminated α-quartz SiO2(0001)"], "about": "r²SCAN relaxations, from a learned potential's search, with the other methods as single points on those structures, scaled to their own lattices. They're at 0 K, with one guest in a small periodic cell. A guest is kept to its named sort of site, in the bulk too, though it may prefer another. In our tests on 6 cases at interfaces, twice the area moved the lowest segregation energy by 0.04 eV on average (8% of the mean size, and at most 0.11 eV), and the change in the work of separation by 0.07 eV on average (8% of the mean size, and at most 0.18 eV). Harder searches on other potentials found a form over 0.05 eV lower, in the bulk or at the interface, in none of 20 random cases, and on the faces in 4 of 20. None of those tests had a compound wire or SiO2. An added guest in a conducting compound has many forms. Too few measurements could be compared to pass or fail our segregation energies at interfaces. Against the only one, a loosely measured enthalpy at Al's interface with Al₂O₃, r²SCAN bound the guest too weakly, by 57% of the measured size."}], "members": [{"member": "coincidence interface of B20 CoSi(001) with two sheets of graphene", "note": "r²SCAN gives CoSi moments here that are probably that functional's error, and which have moved its values at such interfaces by up to about 30%. So the other methods are the better guide. In r²SCAN+rVV10, at the interface, the final single point has forces of up to 0.36 eV/Å, so the form may lie somewhat lower. In r²SCAN+rVV10, at the interface, the cell without the guest is magnetic, which may be an artefact.", "r²SCAN+rVV10": -3.04, "rev-vdW-DF2": -2.52, "RPBE+D4": -2.93}, {"member": "coincidence interface of B20 CoSi(001) with TiN(001)", "note": "r²SCAN gives CoSi moments here that are probably that functional's error, and which have moved its values at such interfaces by up to about 30%. So the other methods are the better guide. In r²SCAN, at the interface, the cell without the guest is magnetic, which may be an artefact.", "r²SCAN": -3.18, "PBEsol": -3.12, "RPBE": -2.99}, {"member": "coincidence interface of B20 CoSi(001) with N-terminated TiN(111)", "note": "r²SCAN gives CoSi moments here that are probably that functional's error, and which have moved its values at such interfaces by up to about 30%. So the other methods are the better guide. In r²SCAN, at the interface, the final single point has forces of up to 0.45 eV/Å, so the form may lie somewhat lower. In r²SCAN and RPBE, at the interface, the cell without the guest is magnetic, which may be an artefact.", "r²SCAN": -3.18, "PBEsol": -2.78, "RPBE": -2.84}, {"member": "coincidence interface of B20 CoSi(001) with Ru(0001)", "note": "r²SCAN gives CoSi moments here that are probably that functional's error, and which have moved its values at such interfaces by up to about 30%. So the other methods are the better guide. In r²SCAN, at the interface, the cell without the guest is magnetic, which may be an artefact.", "r²SCAN": -2.02, "PBEsol": -2.33, "RPBE": -2.03}, {"member": "coincidence interface of B20 CoSi(001) with bcc Ta(110)", "note": "r²SCAN gives CoSi moments here that are probably that functional's error, and which have moved its values at such interfaces by up to about 30%. So the other methods are the better guide. In r²SCAN, at the interface, the cell without the guest is magnetic, which may be an artefact.", "r²SCAN": -5.34, "PBEsol": -5.31, "RPBE": -5.0}, {"member": "coincidence interface of B20 CoSi(001) with Ti(0001)", "note": "r²SCAN gives CoSi moments here that are probably that functional's error, and which have moved its values at such interfaces by up to about 30%. So the other methods are the better guide. In r²SCAN, at the interface, the cell without the guest is magnetic, which may be an artefact.", "r²SCAN": -5.69, "PBEsol": -5.6, "RPBE": -5.14}, {"member": "coincidence interface of B20 CoSi(001) with Ti-terminated TiN(111)", "note": "r²SCAN gives CoSi moments here that are probably that functional's error, and which have moved its values at such interfaces by up to about 30%. So the other methods are the better guide. In r²SCAN, at the interface, the cell without the guest is magnetic, which may be an artefact.", "r²SCAN": -3.7, "PBEsol": -3.64, "RPBE": -3.43}, {"member": "coincidence interface of B20 CoSi(001) with Ta-terminated WC-type TaN(0001)", "note": "r²SCAN gives CoSi moments here that are probably that functional's error, and which have moved its values at such interfaces by up to about 30%. So the other methods are the better guide. In r²SCAN, at the interface, the cell without the guest is magnetic, which may be an artefact.", "r²SCAN": -3.88, "PBEsol": -3.85, "RPBE": -3.59}, {"member": "coincidence interface of B20 CoSi(001) with O-terminated α-quartz SiO2(0001)", "note": "r²SCAN gives CoSi moments here that are probably that functional's error, and which have moved its values at such interfaces by up to about 30%. So the other methods are the better guide. A form that counts at the interface moves three or more of the host's atoms by over 0.6 Å in this narrow cell, so its energy may depend on the coverage. In r²SCAN, at the interface, the cell without the guest is magnetic, which may be an artefact. In PBEsol and RPBE, at the interface, there's no value. Another form or spin state lies over 0.05 eV below r²SCAN's lowest there, in those methods.", "r²SCAN": -3.94}], "agreement": {"margin": 0.05, "all methods": {"on_each_member's_sign": {"agree": 8, "disagree": 0}, "on_each_pair's_order": {"agree": 20, "disagree": 0, "too_close_to_tell": 1}}, "PBEsol against r²SCAN": {"on_each_member's_sign": {"agree": 7, "disagree": 0}, "on_each_pair's_order": {"agree": 20, "disagree": 0, "too_close_to_tell": 1}, "mean_difference": 0.0514, "mean_absolute_difference_as_percent_of_the_mean_size": 3.6, "mean_absolute_difference_in_changes_between_members_as_percent_of_their_mean_size": 14.2}, "RPBE against r²SCAN": {"on_each_member's_sign": {"agree": 7, "disagree": 0}, "on_each_pair's_order": {"agree": 20, "disagree": 0, "too_close_to_tell": 1}, "mean_difference": 0.281, "mean_absolute_difference_as_percent_of_the_mean_size": 7.4, "mean_absolute_difference_in_changes_between_members_as_percent_of_their_mean_size": 12.8}}}, {"quantity": "change in the ideal work of separation, in eV for each guest, when the interface is parted into two free faces, with the guest on the face of the wire", "methods_and_checks": [{"for": ["coincidence interface of B20 CoSi(001) with two sheets of graphene"], "about": "r²SCAN+rVV10 relaxations, from a learned potential's search, with the other methods as single points on those structures, scaled to their own lattices. They're at 0 K, with one guest in a small periodic cell. A guest is kept to its named sort of site, in the bulk too, though it may prefer another. In our tests on 6 cases at interfaces, twice the area moved the lowest segregation energy by 0.04 eV on average (8% of the mean size, and at most 0.11 eV), and the change in the work of separation by 0.07 eV on average (8% of the mean size, and at most 0.18 eV). Harder searches on other potentials found a form over 0.05 eV lower, in the bulk or at the interface, in none of 20 random cases, and on the faces in 4 of 20. None of those tests had a compound wire or SiO2. An added guest in a conducting compound has many forms. This sort missed its lab check, of the sign of a guest's effect on adhesion. With the guest in the lowest form that counted on either face, r²SCAN (in some cases r²SCAN+rVV10) had the right sign in 12 of 13 cases where it lowers a measured adhesion, and in 6 of 11 where it raises one (3 of 11 before we found values on oxides' faces unsound, and stopped counting them). With the guest kept on the wire's face those were 9 of 13 and 9 of 11. Most of the measurements are loose, and a bare face can be far more reactive than a real one."}, {"for": ["coincidence interface of B20 CoSi(001) with TiN(001)", "coincidence interface of B20 CoSi(001) with N-terminated TiN(111)", "coincidence interface of B20 CoSi(001) with Ru(0001)", "coincidence interface of B20 CoSi(001) with bcc Ta(110)", "coincidence interface of B20 CoSi(001) with Ti(0001)", "coincidence interface of B20 CoSi(001) with Ti-terminated TiN(111)", "coincidence interface of B20 CoSi(001) with Ta-terminated WC-type TaN(0001)", "coincidence interface of B20 CoSi(001) with O-terminated α-quartz SiO2(0001)"], "about": "r²SCAN relaxations, from a learned potential's search, with the other methods as single points on those structures, scaled to their own lattices. They're at 0 K, with one guest in a small periodic cell. A guest is kept to its named sort of site, in the bulk too, though it may prefer another. In our tests on 6 cases at interfaces, twice the area moved the lowest segregation energy by 0.04 eV on average (8% of the mean size, and at most 0.11 eV), and the change in the work of separation by 0.07 eV on average (8% of the mean size, and at most 0.18 eV). Harder searches on other potentials found a form over 0.05 eV lower, in the bulk or at the interface, in none of 20 random cases, and on the faces in 4 of 20. None of those tests had a compound wire or SiO2. An added guest in a conducting compound has many forms. This sort missed its lab check, of the sign of a guest's effect on adhesion. With the guest in the lowest form that counted on either face, r²SCAN (in some cases r²SCAN+rVV10) had the right sign in 12 of 13 cases where it lowers a measured adhesion, and in 6 of 11 where it raises one (3 of 11 before we found values on oxides' faces unsound, and stopped counting them). With the guest kept on the wire's face those were 9 of 13 and 9 of 11. Most of the measurements are loose, and a bare face can be far more reactive than a real one."}], "members": [{"member": "coincidence interface of B20 CoSi(001) with two sheets of graphene", "note": "r²SCAN gives CoSi moments here that are probably that functional's error, and which have moved its values at such interfaces by up to about 30%. So the other methods are the better guide. In r²SCAN+rVV10, at the interface, the final single point has forces of up to 0.36 eV/Å, so the form may lie somewhat lower. In r²SCAN+rVV10, at the interface, the cell without the guest is magnetic, which may be an artefact. In r²SCAN+rVV10 and RPBE+D4, on the faces, the cell without the guest is magnetic, which may be an artefact.", "r²SCAN+rVV10": -0.12, "rev-vdW-DF2": -0.04, "RPBE+D4": -0.06}, {"member": "coincidence interface of B20 CoSi(001) with TiN(001)", "note": "r²SCAN gives CoSi moments here that are probably that functional's error, and which have moved its values at such interfaces by up to about 30%. So the other methods are the better guide. In r²SCAN, at the interface, the cell without the guest is magnetic, which may be an artefact. In r²SCAN and RPBE, on the faces, the cell without the guest is magnetic, which may be an artefact.", "r²SCAN": 0.03, "PBEsol": 0.33, "RPBE": 0.19}, {"member": "coincidence interface of B20 CoSi(001) with N-terminated TiN(111)", "note": "r²SCAN gives CoSi moments here that are probably that functional's error, and which have moved its values at such interfaces by up to about 30%. So the other methods are the better guide. In r²SCAN, at the interface, the final single point has forces of up to 0.45 eV/Å, so the form may lie somewhat lower. In r²SCAN and RPBE, at the interface, the cell without the guest is magnetic, which may be an artefact. In r²SCAN and RPBE, on the faces, the cell without the guest is magnetic, which may be an artefact.", "r²SCAN": 0.02, "PBEsol": -0.02, "RPBE": 0.03}, {"member": "coincidence interface of B20 CoSi(001) with Ru(0001)", "note": "r²SCAN gives CoSi moments here that are probably that functional's error, and which have moved its values at such interfaces by up to about 30%. So the other methods are the better guide. In r²SCAN, at the interface, the cell without the guest is magnetic, which may be an artefact. In r²SCAN and RPBE, on the faces, the cell without the guest is magnetic, which may be an artefact. The clean CoSi parts more easily within itself, so this isn't where the joint would break, and its own atoms may also gain by staying on the other face.", "r²SCAN": -1.15, "PBEsol": -0.49, "RPBE": -0.8}, {"member": "coincidence interface of B20 CoSi(001) with bcc Ta(110)", "note": "r²SCAN gives CoSi moments here that are probably that functional's error, and which have moved its values at such interfaces by up to about 30%. So the other methods are the better guide. In r²SCAN, at the interface, the cell without the guest is magnetic, which may be an artefact. In r²SCAN and RPBE, on the faces, the cell without the guest is magnetic, which may be an artefact. The clean CoSi parts more easily within itself, so this isn't where the joint would break, and its own atoms may also gain by staying on the other face.", "r²SCAN": 2.18, "PBEsol": 2.5, "RPBE": 2.19}, {"member": "coincidence interface of B20 CoSi(001) with Ti(0001)", "note": "r²SCAN gives CoSi moments here that are probably that functional's error, and which have moved its values at such interfaces by up to about 30%. So the other methods are the better guide. In r²SCAN, at the interface, the cell without the guest is magnetic, which may be an artefact. In r²SCAN, PBEsol and RPBE, on the faces, the cell without the guest is magnetic, and the guest can change its moments. The clean CoSi parts more easily within itself, so this isn't where the joint would break, and its own atoms may also gain by staying on the other face.", "r²SCAN": 2.53, "PBEsol": 2.81, "RPBE": 2.33}, {"member": "coincidence interface of B20 CoSi(001) with Ti-terminated TiN(111)", "note": "r²SCAN gives CoSi moments here that are probably that functional's error, and which have moved its values at such interfaces by up to about 30%. So the other methods are the better guide. In r²SCAN, at the interface, the cell without the guest is magnetic, which may be an artefact. In r²SCAN, PBEsol and RPBE, on the faces, the cell without the guest is magnetic, and the guest can change its moments. The clean CoSi parts more easily within itself, so this isn't where the joint would break, and its own atoms may also gain by staying on the other face.", "r²SCAN": 0.54, "PBEsol": 0.84, "RPBE": 0.62}, {"member": "coincidence interface of B20 CoSi(001) with Ta-terminated WC-type TaN(0001)", "note": "r²SCAN gives CoSi moments here that are probably that functional's error, and which have moved its values at such interfaces by up to about 30%. So the other methods are the better guide. In r²SCAN, at the interface, the cell without the guest is magnetic, which may be an artefact. In r²SCAN and RPBE, on the faces, the cell without the guest is magnetic, which may be an artefact. The clean CoSi parts more easily within itself, so this isn't where the joint would break, and its own atoms may also gain by staying on the other face.", "r²SCAN": 0.69, "PBEsol": 1.04, "RPBE": 0.77}, {"member": "coincidence interface of B20 CoSi(001) with O-terminated α-quartz SiO2(0001)", "note": "r²SCAN gives CoSi moments here that are probably that functional's error, and which have moved its values at such interfaces by up to about 30%. So the other methods are the better guide. A form that counts at the interface moves three or more of the host's atoms by over 0.6 Å in this narrow cell, so its energy may depend on the coverage. In r²SCAN, at the interface, the cell without the guest is magnetic, which may be an artefact. In PBEsol and RPBE, at the interface, there's no value. Another form or spin state lies over 0.05 eV below r²SCAN's lowest there, in those methods. Relaxed again without the guest, the host of the form on the CoSi ends in another form, 0.70 eV below the clean parted cell in r²SCAN. The guest's energies there count from that host. If it takes that form only once the guest has gone, they're too high by as much. In r²SCAN, PBEsol and RPBE, on the faces, the cell without the guest is magnetic, and the guest can change its moments. The clean CoSi parts more easily within itself, so this isn't where the joint would break, and its own atoms may also gain by staying on the other face. So its faces are metastable, and the value of a guest that disturbs them is unsure by up to about 1.7 eV. The bare oxygen-rich face is far more reactive than a real one, and the lowest way of pairing its oxygens wasn't searched for.", "r²SCAN": 0.13}], "agreement": {"margin": 0.05, "all methods": {"on_each_member's_sign": {"agree": 5, "disagree": 0, "too_close_to_tell": 3}, "on_each_pair's_order": {"agree": 20, "disagree": 0, "too_close_to_tell": 1}}, "PBEsol against r²SCAN": {"on_each_member's_sign": {"agree": 5, "disagree": 0, "too_close_to_tell": 2}, "on_each_pair's_order": {"agree": 20, "disagree": 0, "too_close_to_tell": 1}, "mean_difference": 0.31, "mean_absolute_difference_as_percent_of_the_mean_size": 31.5, "mean_absolute_difference_in_changes_between_members_as_percent_of_their_mean_size": 14.1}, "RPBE against r²SCAN": {"on_each_member's_sign": {"agree": 5, "disagree": 0, "too_close_to_tell": 2}, "on_each_pair's_order": {"agree": 20, "disagree": 0, "too_close_to_tell": 1}, "mean_difference": 0.07, "mean_absolute_difference_as_percent_of_the_mean_size": 12.5, "mean_absolute_difference_in_changes_between_members_as_percent_of_their_mean_size": 12.6}}}, {"quantity": "change in the ideal work of separation, in eV for each guest, when the interface is parted into two free faces, with the guest on the face of the other material", "methods_and_checks": [{"for": ["coincidence interface of B20 CoSi(001) with two sheets of graphene"], "about": "r²SCAN+rVV10 relaxations, from a learned potential's search, with the other methods as single points on those structures, scaled to their own lattices. They're at 0 K, with one guest in a small periodic cell. A guest is kept to its named sort of site, in the bulk too, though it may prefer another. In our tests on 6 cases at interfaces, twice the area moved the lowest segregation energy by 0.04 eV on average (8% of the mean size, and at most 0.11 eV), and the change in the work of separation by 0.07 eV on average (8% of the mean size, and at most 0.18 eV). Harder searches on other potentials found a form over 0.05 eV lower, in the bulk or at the interface, in none of 20 random cases, and on the faces in 4 of 20. None of those tests had a compound wire or SiO2. An added guest in a conducting compound has many forms. This sort missed its lab check, of the sign of a guest's effect on adhesion. With the guest in the lowest form that counted on either face, r²SCAN (in some cases r²SCAN+rVV10) had the right sign in 12 of 13 cases where it lowers a measured adhesion, and in 6 of 11 where it raises one (3 of 11 before we found values on oxides' faces unsound, and stopped counting them). With the guest kept on the wire's face those were 9 of 13 and 9 of 11. Most of the measurements are loose, and a bare face can be far more reactive than a real one."}, {"for": ["coincidence interface of B20 CoSi(001) with TiN(001)", "coincidence interface of B20 CoSi(001) with N-terminated TiN(111)", "coincidence interface of B20 CoSi(001) with Ru(0001)", "coincidence interface of B20 CoSi(001) with bcc Ta(110)", "coincidence interface of B20 CoSi(001) with Ti(0001)", "coincidence interface of B20 CoSi(001) with Ti-terminated TiN(111)", "coincidence interface of B20 CoSi(001) with Ta-terminated WC-type TaN(0001)"], "about": "r²SCAN relaxations, from a learned potential's search, with the other methods as single points on those structures, scaled to their own lattices. They're at 0 K, with one guest in a small periodic cell. A guest is kept to its named sort of site, in the bulk too, though it may prefer another. In our tests on 6 cases at interfaces, twice the area moved the lowest segregation energy by 0.04 eV on average (8% of the mean size, and at most 0.11 eV), and the change in the work of separation by 0.07 eV on average (8% of the mean size, and at most 0.18 eV). Harder searches on other potentials found a form over 0.05 eV lower, in the bulk or at the interface, in none of 20 random cases, and on the faces in 4 of 20. None of those tests had a compound wire or SiO2. An added guest in a conducting compound has many forms. This sort missed its lab check, of the sign of a guest's effect on adhesion. With the guest in the lowest form that counted on either face, r²SCAN (in some cases r²SCAN+rVV10) had the right sign in 12 of 13 cases where it lowers a measured adhesion, and in 6 of 11 where it raises one (3 of 11 before we found values on oxides' faces unsound, and stopped counting them). With the guest kept on the wire's face those were 9 of 13 and 9 of 11. Most of the measurements are loose, and a bare face can be far more reactive than a real one."}], "members": [{"member": "coincidence interface of B20 CoSi(001) with two sheets of graphene", "note": "r²SCAN gives CoSi moments here that are probably that functional's error, and which have moved its values at such interfaces by up to about 30%. So the other methods are the better guide. In r²SCAN+rVV10, at the interface, the final single point has forces of up to 0.36 eV/Å, so the form may lie somewhat lower. In r²SCAN+rVV10, at the interface, the cell without the guest is magnetic, which may be an artefact. In r²SCAN+rVV10 and RPBE+D4, on the faces, the cell without the guest is magnetic, which may be an artefact.", "r²SCAN+rVV10": 4.63, "rev-vdW-DF2": 4.32, "RPBE+D4": 4.38}, {"member": "coincidence interface of B20 CoSi(001) with TiN(001)", "note": "r²SCAN gives CoSi moments here that are probably that functional's error, and which have moved its values at such interfaces by up to about 30%. So the other methods are the better guide. In r²SCAN, at the interface, the cell without the guest is magnetic, which may be an artefact. In r²SCAN and RPBE, on the faces, the cell without the guest is magnetic, which may be an artefact.", "r²SCAN": 1.55, "PBEsol": 1.51, "RPBE": 1.37}, {"member": "coincidence interface of B20 CoSi(001) with N-terminated TiN(111)", "note": "r²SCAN gives CoSi moments here that are probably that functional's error, and which have moved its values at such interfaces by up to about 30%. So the other methods are the better guide. In r²SCAN, at the interface, the final single point has forces of up to 0.45 eV/Å, so the form may lie somewhat lower. In r²SCAN and RPBE, at the interface, the cell without the guest is magnetic, which may be an artefact. In r²SCAN and RPBE, on the faces, the cell without the guest is magnetic, which may be an artefact.", "r²SCAN": 0.88, "PBEsol": 0.14, "RPBE": 0.07}, {"member": "coincidence interface of B20 CoSi(001) with Ru(0001)", "note": "r²SCAN gives CoSi moments here that are probably that functional's error, and which have moved its values at such interfaces by up to about 30%. So the other methods are the better guide. In r²SCAN, at the interface, the cell without the guest is magnetic, which may be an artefact. In r²SCAN and RPBE, on the faces, the cell without the guest is magnetic, which may be an artefact. The clean CoSi parts more easily within itself, so this isn't where the joint would break, and its own atoms may also gain by staying on the other face.", "r²SCAN": -2.16, "PBEsol": -1.88, "RPBE": -1.99}, {"member": "coincidence interface of B20 CoSi(001) with bcc Ta(110)", "note": "r²SCAN gives CoSi moments here that are probably that functional's error, and which have moved its values at such interfaces by up to about 30%. So the other methods are the better guide. In r²SCAN, at the interface, the cell without the guest is magnetic, which may be an artefact. In r²SCAN and RPBE, on the faces, the cell without the guest is magnetic, which may be an artefact. The clean CoSi parts more easily within itself, so this isn't where the joint would break, and its own atoms may also gain by staying on the other face.", "r²SCAN": -0.97, "PBEsol": -0.75, "RPBE": -0.88}, {"member": "coincidence interface of B20 CoSi(001) with Ti(0001)", "note": "r²SCAN gives CoSi moments here that are probably that functional's error, and which have moved its values at such interfaces by up to about 30%. So the other methods are the better guide. In r²SCAN, at the interface, the cell without the guest is magnetic, which may be an artefact. In r²SCAN, PBEsol and RPBE, on the faces, the cell without the guest is magnetic, and the guest can change its moments. The clean CoSi parts more easily within itself, so this isn't where the joint would break, and its own atoms may also gain by staying on the other face.", "r²SCAN": -0.67, "PBEsol": -0.69, "RPBE": -0.79}, {"member": "coincidence interface of B20 CoSi(001) with Ti-terminated TiN(111)", "note": "r²SCAN gives CoSi moments here that are probably that functional's error, and which have moved its values at such interfaces by up to about 30%. So the other methods are the better guide. In r²SCAN, at the interface, the cell without the guest is magnetic, which may be an artefact. In r²SCAN, PBEsol and RPBE, on the faces, the cell without the guest is magnetic, and the guest can change its moments. The clean CoSi parts more easily within itself, so this isn't where the joint would break, and its own atoms may also gain by staying on the other face.", "r²SCAN": -1.84, "PBEsol": -1.74, "RPBE": -1.88}, {"member": "coincidence interface of B20 CoSi(001) with Ta-terminated WC-type TaN(0001)", "note": "r²SCAN gives CoSi moments here that are probably that functional's error, and which have moved its values at such interfaces by up to about 30%. So the other methods are the better guide. In r²SCAN, at the interface, the cell without the guest is magnetic, which may be an artefact. In r²SCAN and RPBE, on the faces, the cell without the guest is magnetic, which may be an artefact. The clean CoSi parts more easily within itself, so this isn't where the joint would break, and its own atoms may also gain by staying on the other face.", "r²SCAN": -1.83, "PBEsol": -1.61, "RPBE": -1.84}], "agreement": {"margin": 0.05, "all methods": {"on_each_member's_sign": {"agree": 8, "disagree": 0}, "on_each_pair's_order": {"agree": 20, "disagree": 0, "too_close_to_tell": 1}}, "PBEsol against r²SCAN": {"on_each_member's_sign": {"agree": 7, "disagree": 0}, "on_each_pair's_order": {"agree": 20, "disagree": 0, "too_close_to_tell": 1}, "mean_difference": 0.00286, "mean_absolute_difference_as_percent_of_the_mean_size": 16.4, "mean_absolute_difference_in_changes_between_members_as_percent_of_their_mean_size": 21.5}, "RPBE against r²SCAN": {"on_each_member's_sign": {"agree": 7, "disagree": 0}, "on_each_pair's_order": {"agree": 20, "disagree": 0, "too_close_to_tell": 1}, "mean_difference": -0.129, "mean_absolute_difference_as_percent_of_the_mean_size": 14.3, "mean_absolute_difference_in_changes_between_members_as_percent_of_their_mean_size": 20.2}}}]}